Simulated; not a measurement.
{"material": "amorphous Ta₅₉Hf₁₈Zr₁₈Si₅ oxide", "nominal_atomic_percent": {"Hf": 5.46, "O": 69.65, "Si": 1.52, "Ta": 17.91, "Zr": 5.46}, "how_its_cells_were_made": "The learned potential PET-MAD-S 1.6 cooled 6 melts of about 100 atoms (starting temperature 4200 to 4400 K) at 92 to 98 K/ps, with its pressure corrected to DFT's, to 45% of their starting temperature, and then to 300 K in a few ps. VASP, in r²SCAN+rVV10 without spin, then relaxed each glass's atoms and volume at 0 K. Springs kept the hot anions from pairing. So fast a quench leaves more disorder than a real glass has, and the composition may really crystallise or unmix.", "cell": "Number 6 of 6. One cell's values scatter about the glass's.", "atoms_in_the_cell": {"Hf": 6, "O": 71, "Si": 1, "Ta": 18, "Zr": 6}, "structure": {"method": "A learned potential's quench, last relaxed in r²SCAN+rVV10 by our DFT code.", "cubic_cell_side_angstrom": 11.024, "positions_angstrom": {"Hf": [[6.72, 4.23, 7.35], [6.8, 1.37, 5.24], [9.7, 6.91, 0.59], [5.03, 6.84, 5.42], [1.91, 5.68, 5.72], [1.48, 6.04, 9.07]], "O": [[8.43, 0.44, 2.04], [2.94, 1.89, 7.96], [0.24, 1.46, 8.17], [9.12, 3.13, 1.73], [0.16, 7.09, 10.3], [1.44, 3.71, 9.11], [9.5, 7.78, 8.38], [3.09, 5.22, 10.07], [0.08, 2.24, 3.05], [3.79, 9.74, 8.62], [10.69, 5.2, 1.53], [4.97, 10.25, 2.81], [5.92, 9.81, 11.01], [8.98, 5.39, 3.8], [3.28, 7.48, 6.18], [6.38, 5.18, 9.22], [4.13, 3.1, 2.1], [9.6, 10.58, 8.44], [3.91, 5.22, 4.82], [10.92, 10.45, 2.47], [7.87, 5.97, 1.57], [6.0, 6.25, 6.99], [7.23, 10.4, 4.37], [3.96, 7.95, 0.89], [1.82, 8.92, 1.95], [6.65, 4.18, 3.03], [5.24, 0.76, 8.98], [10.68, 5.21, 8.18], [0.28, 1.25, 0.58], [2.34, 0.84, 2.39], [8.93, 7.94, 5.83], [8.35, 5.59, 7.24], [6.56, 6.66, 3.86], [7.88, 0.46, 6.73], [7.1, 3.37, 0.18], [8.37, 1.92, 4.1], [1.02, 7.05, 7.19], [1.1, 3.74, 6.2], [0.09, 1.34, 5.4], [4.81, 3.73, 7.5], [1.18, 4.49, 3.8], [7.22, 9.04, 7.78], [9.36, 2.68, 7.15], [2.79, 10.28, 6.5], [9.22, 8.92, 10.93], [5.17, 5.4, 0.84], [1.58, 6.95, 3.88], [3.1, 2.47, 4.63], [10.83, 5.95, 5.36], [2.67, 7.72, 9.19], [9.66, 10.44, 5.49], [7.88, 0.62, 10.2], [3.35, 10.62, 0.39], [6.15, 8.61, 5.46], [8.16, 6.49, 10.28], [10.24, 7.51, 2.45], [6.03, 1.28, 0.9], [2.73, 5.22, 7.56], [7.32, 8.77, 2.11], [1.71, 3.55, 0.85], [4.34, 3.08, 10.3], [5.14, 0.67, 6.17], [6.34, 3.32, 5.54], [2.75, 5.79, 1.8], [7.16, 2.77, 8.58], [0.74, 9.36, 7.92], [5.54, 7.69, 9.58], [10.1, 3.31, 10.28], [4.36, 7.91, 3.65], [0.73, 9.93, 10.56], [5.7, 1.67, 3.52]], "Si": [[7.52, 5.57, 3.13]], "Ta": [[10.51, 9.24, 9.34], [4.4, 8.96, 10.42], [9.9, 6.59, 6.92], [6.12, 9.0, 3.47], [6.79, 5.19, 0.03], [9.91, 0.86, 6.95], [10.73, 3.27, 8.54], [1.33, 10.7, 1.24], [1.25, 2.76, 4.62], [6.45, 1.76, 9.98], [10.88, 2.98, 1.08], [3.96, 0.4, 7.54], [3.41, 3.65, 8.66], [2.88, 7.54, 2.5], [10.79, 5.97, 3.33], [2.44, 8.66, 7.51], [7.88, 9.49, 6.1], [3.43, 4.35, 0.75]], "Zr": [[4.75, 3.49, 4.04], [4.24, 0.82, 1.86], [7.42, 2.3, 2.18], [7.15, 7.17, 8.56], [9.9, 0.56, 3.68], [7.81, 10.2, 0.63]]}}, "density": {"method": "The volume that VASP's r²SCAN+rVV10 gave after the learned potential's quench.", "known_error": "It was 4% from the measured density (root mean square) in 45 oxide glasses and dense films.", "g_per_cm3": 7.49}, "thermal_conductivity": {"method": "Calculated by the harmonic theory of Allen and Feldman, in r²SCAN+rVV10 without spin, by our plane-wave PAW DFT code. That relaxed the cell's atoms again at its volume, to 0.003 eV/Å, and found its force constants by perturbation theory, at 500 eV and Γ. They were interpolated to 4×4×4 wavevectors, with the long-ranged forces of the Born charges. A mode's diffusivity sums its couplings to the others by the heat flux, and we gave that sum's delta function a Gaussian's standard deviation of 1.1 meV, which is four spacings of the lower half of the modes. The modes have Bose–Einstein statistics, and the structure is frozen at every temperature. Anharmonicity, the long free paths of sound waves, any electrons' heat and a film's interfaces are left out.", "known_error": "It usually reads low, and it failed its check on films. For about 55 bulk oxide glasses at room temperature, it gave a median 0.8 of the measured value, and 0.65 to 1.1 for eight in ten. About a quarter of those were measured as diffusivities, which we multiplied by our own heat capacities. For 19 oxide and nitride films the median was 0.8 too, but that range was 0.5 to 1.6, and it predicted the changes between one laboratory's films no better than assuming none. In–Zn and In–Ga–Zn oxides read 0.45 to 0.75, and no oxide of Hf or Zr could be checked. Other temperatures are nearly unchecked, and the cold values can be much lower still, as Si₃N₄'s was at 100 K.", "at_300_k_w_per_m_k": 0.773, "along_x_y_and_z_at_300_k_w_per_m_k": [0.766, 0.796, 0.757], "by_temperature_w_per_m_k": {"100 K": 0.385, "150 K": 0.53, "200 K": 0.637, "250 K": 0.715, "300 K": 0.773, "400 K": 0.849, "500 K": 0.892, "600 K": 0.919}}, "dielectric_response": {"method": "Perturbation theory in r²SCAN+rVV10 by our DFT code, on a shifted 2×2×2 mesh, with the ions' part from the harmonic modes at Γ. One soft mode can dominate that part in a cell.", "known_error": "These weren't themselves checked against measurements. In 356 oxide cells both constants were a median 2% above those of a method in VASP, whose static constant erred by about 25% against measured oxides. That one was 1.6 to 1.8 times too high for five of nine films with much La or Zr, and only 0.4 to 0.6 of the four highest measured constants, those of Nb₂O₅, SrTa₂O₆, LaLuO₃ and a bismuth borate.", "electronic_dielectric_constant": 4.39, "static_dielectric_constant": 21.8, "mean_born_charges_e": {"Hf": 5.37, "O": -2.52, "Si": 3.83, "Ta": 6.11, "Zr": 5.43}}, "run_times": ["r²SCAN+rVV10 relaxation, perturbation theory with a field and Allen–Feldman sums in our DFT code (102 atoms): 656 s on 16 vCPUs (AMD EPYC)."]}